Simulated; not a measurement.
{"formula": "Ce2UO6", "space_group": "P-3m1", "property": "magnetic ground state among collinear orders", "method": {"name": "r²SCAN+U (U = 1 eV on Ce and 1 eV on uranium)", "program": "dft", "known_error": "On oxides and halides of Ce and uranium we have tested it on only two measured magnets, which are too few to give its error."}, "notes": ["The moments are spins alone, and a site's is that within a sphere whose radius is about 0.4 of its atom's shortest bond.", "A label such as O1 counts that element's sites, in the structure's order.", "The values with spin–orbit coupling rest on a further run, with no atom moved and the spins started along c. All the others leave it out. A small change in an actinide's spin doesn't show that the coupling matters little.", "The polarisation is averaged over about 0.1 eV.", "The moments on uranium are the spins alone, without the orbital moment, which opposes the spin and is usually as large or larger. The real moments on uranium, and their order, may be quite different, or they may vanish."], "caution": "Some of these results are doubtful; see the notes after them.", "structure": {"cell": {"a": 3.9, "c": 9.314}, "sites": [["Ce", "2d", "1/3", "2/3", 0.334], ["U", "1a", 0, 0, 0], ["O", "2c", 0, 0, 0.2283], ["O", "2d", "1/3", "2/3", 0.0667], ["O", "2d", "1/3", "2/3", 0.5879]], "relaxed_in": "r²SCAN+U (U = 1 eV on Ce and 1 eV on uranium)", "starting_structure": "a calculated one from the Alexandria database"}, "values": {"magnetic_order": "ferromagnetic", "kind_of_order_is_decided_in_this_method": false, "net_moment_μB_per_formula_unit": 2.0, "magnetisation_T": 0.19, "site_moments_μB": {"Ce": 0.5, "U": 0.89, "O1": -0.04, "O3": -0.04}, "spin_polarisation_at_fermi_level_percent": 100, "whole_band_gap_of_the_insulating_spin_eV": 3.37, "with_spin_orbit": {"sizes_of_spin_moments_μB": {"Ce": 0.48, "U": 0.81}, "net_spin_moment_μB_per_formula_unit": 1.89}, "without_it_on_the_same_k_points": {"sizes_of_spin_moments_μB": {"Ce": 0.5, "U": 0.89}, "net_spin_moment_μB_per_formula_unit": 2.0}, "list_of_orders": [{"order": "parallel spins", "energy_meV_per_magnetic_atom": 0}, {"order": "spins opposed in half of the U–U pairs at 3.88 Å, none of the Ce–Ce pairs at 3.81 Å and none of the Ce–U pairs at 3.82 Å", "energy_meV_per_magnetic_atom": 1.6}, {"order": "spins opposed in half of the U–U pairs at 3.88 Å, none of the Ce–Ce pairs at 3.81 Å and all of the Ce–U pairs at 3.82 Å", "energy_meV_per_magnetic_atom": 3.1}, {"order": "spins opposed in all of the U–U pairs at 3.88 Å, all of the Ce–Ce pairs at 3.81 Å and all of the Ce–U pairs at 3.82 Å", "energy_meV_per_magnetic_atom": 3.3}, {"order": "Ce opposed to U (spins opposed in none of the U–U pairs at 3.88 Å, none of the Ce–Ce pairs at 3.81 Å and all of the Ce–U pairs at 3.82 Å)", "energy_meV_per_magnetic_atom": 3.7}]}, "ground_state": {"method": "r²SCAN+U", "program": "dft", "energy_above_hull_meV_per_atom": 0}, "notes_on_the_results": {"notes": ["By their coarse meshes of k-points, the list's energies can be several meV off.", "The magnetic order is undecided, since the lowest states are too close to rank with confidence. One of them has opposed spins and no net moment, and the values are for another.", "This is the lowest state found from 15 collinear starts. The list's distances and energies, per Ce or U atom, are from rougher runs with fewer k-points, on the structure relaxed from parallel spins. With the two compared states relaxed and with the full k-points, the best other state lies 0.8 meV per Ce or U atom higher. The list leaves out further states, from +3.6 up.", "An order of the f orbitals strains the crystal by up to 0.9%, which is averaged out in the structure that is given. Before that averaging, U has 8 O (2 at 2.13, 2 at 2.31 and 4 at 2.35 Å); Ce has 8 O at 2.35 to 2.49 Å.", "The electrons with a U may settle in several states, and this is the lowest that a search found in this cell. The orbitals with a U have less symmetry than the starting structure, and the atoms were free to follow. The moment on Ce is the spin alone, without the orbital moment, which opposes the spin and is usually larger.", "It is a half-metal, with its gap in the minority spin.", "The crystal comes out as a metal with its U, which suits insulators: a U favours moments, and an order of charges or orbitals that would open a gap can be missed."]}}